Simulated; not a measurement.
{"formula": "Sb2O3", "space_group": "P2_12_12_1", "property": "orbital make-up of the electronic states", "method": {"name": "r²SCAN, with Löwdin's projections of the states", "program": "our DFT code", "known_error": "In our tests on 61 crystals, our DFT code and VASP agreed within 0.05 eV on a centre and 1 point on a share nine times in ten, but another choice of orbitals often changes a share by 10 to 60% of itself, and typically moves a centre by 0.1 eV, or by 0.3 for an early metal's d and 0.7 for a metal's p."}, "notes": ["Our DFT code projects the states on free atoms' orbitals, made orthogonal by Löwdin's method, and our own script averages over energy, so counts and shares are approximate.", "A shell's centre is the mean energy of the middle 80% of its filled states, over all its element's atoms, and its marks are the means around their 10% and 90% points. Its count includes its share of the bonds, so a formally empty shell has one too.", "What a shell has below the lowest energy that is counted, as in the 2s bands of N, O and F, is left out, so its count can be short.", "Energies are from the valence-band top, and states are counted down to −12 eV, or −17 for Sb 5s. A shell may have gaps between its marks, so its centre is a mean and needn't be a level. Weight in a distant band can pull a mark far out, and the centre too.", "The shares of the highest filled and the lowest empty state are means over any states that are degenerate with them. Those within 0.3 eV can differ, since a flatter band nearby can outweigh that state.", "The rest of the states lies in shells that aren't named, such as most elements' outer s, or in no orbital, as between the atoms.", "These states are calculated without spin–orbit coupling, which would split Sb 5p.", "The remaining notes are on the crystal's structure and ground state.", "The measured crystal that matches it was made under high pressure, and may be only metastable at normal pressure.", "A real form can lie above another if it is made at high pressure or temperature. DFT can also misrank two forms, as r²SCAN puts rutile above anatase, and hcp Co above bcc.", "The gap in r²SCAN is typically 20 to 30% too narrow, by our tests."], "structure": {"cell": {"a": 7.612, "b": 7.719, "c": 11.809}, "sites": [["Sb", "4a", 0.0079, 0.0119, 0.243], ["Sb", "4a", 0.0377, 0.566, 0.7617], ["Sb", "4a", 0.2312, 0.2421, 0.0168], ["Sb", "4a", 0.222, 0.2904, 0.4851], ["O", "4a", 0.0146, 0.3598, 0.3922], ["O", "4a", 0.0654, 0.6848, 0.614], ["O", "4a", 0.0613, 0.2188, 0.1432], ["O", "4a", 0.1358, 0.7649, 0.8504], ["O", "4a", 0.1556, 0.4831, 0.9905], ["O", "4a", 0.2555, 0.4275, 0.7474]], "relaxed_in": "r²SCAN", "starting_structure": "a calculated one from the Materials Project"}, "values": {"filled_shells": {"Sb 5s": {"electrons_per_atom": 1.5, "centre_eV": -5.87, "lower_mark_eV": -9.3, "upper_mark_eV": -0.5}, "Sb 5p": {"electrons_per_atom": 1.6, "centre_eV": -3.3, "lower_mark_eV": -5.7, "upper_mark_eV": -0.5}, "O 2p": {"electrons_per_atom": 5.0, "centre_eV": -2.94, "lower_mark_eV": -6.7, "upper_mark_eV": -1.0}}, "shares_within_0.3_eV_of_the_valence_band_top_percent": {"O 2p": 50, "Sb 5p": 24, "Sb 5s": 23, "the rest": 2}, "shares_within_0.3_eV_of_the_conduction_band_bottom_percent": {"Sb 5p": 71, "O 2p": 8, "Sb 5s": 3, "the rest": 17}, "shares_of_the_highest_filled_state_percent": {"O 2p": 48, "Sb 5p": 26, "Sb 5s": 23, "the rest": 2}, "shares_of_the_lowest_empty_state_percent": {"Sb 5p": 71, "O 2p": 7, "Sb 5s": 4, "the rest": 17}}, "ground_state": {"method": "r²SCAN", "program": "our DFT code", "energy_above_hull_meV_per_atom": 33, "magnetic_order": "none"}, "notes_on_the_results": {"notes": ["The remaining notes are on the crystal's structure and ground state.", "The crystal lies 33 meV per atom above another structure of this formula, a measured one (COD 9007609) in space group Fd-3m, made of separate Sb₄O₆ molecules."]}, "run_times": {"this_property": ["Our DFT code, r²SCAN single point with density of states (40 atoms, 48 k-points, 280-point k-mesh for the density of states): 4.2 min on 16 vCPUs (AMD EPYC)."]}}